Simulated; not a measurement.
{"property": "binding of a point defect to a dislocation", "host": "ZnO", "host_structure": "wurtzite", "dislocation": "threading edge (a-type) dislocation", "burgers_vector": "1/3⟨11-20⟩, 3.24 Å long", "line": "[0001]", "glide_plane": "{1-100}", "form": "8 ring (rings as seen along the line)", "defect": "Cd in place of Zn", "series": ["Substitutes for Zn, and its vacancy, at the threading edge (a-type) dislocation (8 ring) in ZnO, by defect", "Cd in place of Zn at the dislocations of ZnO, by dislocation"], "definition": "The defect's energy in the perfect crystal less that at its best place found at the core, each over the same cell without it, so that a positive value means attraction. The defect is defined by the atoms added and removed, and may take any shape. The main value has the Fermi level at the middle of each method's own gap, and on each side the charge that HSE06 makes stable there, among those found. The cores' own bands keep their filling.", "cell": "A periodic cell of 680 atoms, 10.4 Å long along the line, has two straight dislocations of opposite sign. Each lies 18 Å from the nearest other, and the cell was strained to cancel its mean stress, except along the line. One dislocation takes the defect.", "method": "Plane-wave PAW DFT in our DFT code, at 0 K, with no vibrations or spin–orbit coupling. Every run has a cutoff of 330 eV (the middle of its fade, and below the program's default for many elements) and Gaussian smearing of 0.01 eV. r²SCAN relaxed the structures, at its own lattice. The values in HSE06 and a dielectric-dependent r²SCAN hybrid (23.0% exact exchange, which is 1/ε∞ in r²SCAN) are single points on those. Each supercell's energy follows our DFT code's search for lower electronic states, magnetic ones included. The reference is a perfect supercell of 672 atoms with the same length along the line. Forces are under 0.02 eV/Å, at the k-point (¼, ¼, ¼). Charged cells have Kumagai and Oba's correction, with r²SCAN's static permittivity (a mean of 9.1), and the two cells are aligned by the potential at the atoms farthest from the cores. A charge counts only where our own test finds its carriers bound to the defect, and not spread through the cell or along a core. A carrier that only a hybrid's own relaxation would trap is missed.", "search": "At the core the learned potential PET-MAD made 62 relaxations, from unlike sites and from random leaps. At each charge of the main search another learned potential relaxed 42 starts. DFT relaxed 10 structures: the lowest of those and some sites picked for their strain or bonding, and at other charges its own lowest and some with a bond opened. The perfect crystal was searched likewise, with 3 in DFT.", "known_errors": "This kind of calculation missed its small check against measurements. In Si, r²SCAN binds neutral O 44% and neutral B 90% more strongly than measured, and neutral Au 53% more weakly, though measurements average over sites. A weaker check of sites, mostly against images of nitride alloys, passed with 9 of 10: in eight cases in GaN, AlN and diamond (four from one experiment) r²SCAN puts the solute on the observed side of the core, as its size alone would, and in GaN it picks the dislocation that gathers more Al, but not the one that gathers more Mg. Binding energies in other hosts, and the charge levels, are unchecked. In 15 repeats, a cell with 1.8 times the atoms changed r²SCAN's binding by 0.025 eV (3%) on average, and by up to 0.08 eV (20%) for a charged dopant in GaAs. In 5, a longer line changed it by 0.016 eV (1%) on average. In 29 random cases, two searches from different seeds, one twice as wide and neither with exchanges of atoms, gave main values within 0.05 eV in 25. For a vacancy and an interstitial in SiC they differed by 0.6 and 0.7 eV (19 and 66%). In 6 cases the energy at some charge differed by over 0.1 eV, so the other charges and the levels are less sure. On 67 bindings in 14 semiconductors, r²SCAN in VASP differed by 0.024 eV (2%) on average, and at most by 0.18 eV (43%), for Cu in InP. That leaves out five in which VASP ended in another spin state, and those in which it gave no value. In 58 tests of r²SCAN, PBEsol and RPBE on small cells, these settings gave forces within 0.5% of those at 600 eV with the default cores.", "charge": {"at_the_core": 0, "in_the_perfect_crystal": 0}, "binding_energy_eV": {"r²SCAN": 0.89, "HSE06": 0.89, "dielectric-dependent r²SCAN hybrid": 0.94}, "agreement": "All find attraction. They span 0.05 eV, or 6% of their mean size.", "by_charge": {"+2": {"r²SCAN at the core": "leaves holes in a band", "r²SCAN in the perfect crystal": "leaves holes in a band"}, "0": {"r²SCAN at the core": "5 O at 2.27–2.32 Å, 0.0 μB", "r²SCAN in the perfect crystal": "4 O at 2.16–2.18 Å, 0.0 μB", "binding_eV": {"r²SCAN": 0.89, "HSE06": 0.89}}, "−2": {"r²SCAN at the core": "leaves electrons in a band", "r²SCAN in the perfect crystal": "leaves electrons in a band"}}, "charge_levels": {"about": "Transitions between the charges that count, in eV above the perfect crystal's valence edge, so with no shallow, hydrogen-like ones. HSE06 has only the charges that r²SCAN makes stable in or near its gap, at the core or in the crystal. The core's are given only within the window in which the clean core stays neutral, as judged by the clean array's bands and by opening or forming a bond to trap two carriers, with like trials of one.", "r²SCAN": {"crystal's_gap": 1.26, "in_the_perfect_crystal": "none found", "window": [0.18, 1.19], "at_the_core": "none found", "binding_eV_with_the_Fermi_level_at_the_window's_ends": [0.89, 0.89]}, "HSE06": {"crystal's_gap": 2.54, "in_the_perfect_crystal": "none found", "window": [0.21, 2.45], "at_the_core": "none found", "binding_eV_with_the_Fermi_level_at_the_window's_ends": [0.89, 0.89]}}, "by_place": {"about": "r²SCAN's binding at each unlike place that it relaxed, with the charge 0 there and in the perfect crystal. It leaves out 2 where the defect didn't hold that charge or the other dislocation changed, which may be lower.", "columns": ["x from the core's middle (Å)", "y", "the clean site's volume (% over the crystal's)", "nearest atoms", "binding (eV)"], "rows": [[1.4, 1.6, 3.1, "5 O at 2.27–2.32 Å", 0.89], [-0.2, 2.4, 6.0, "4 O at 2.22–2.24 Å", 0.7], [-0.2, 0.0, 4.4, "5 O + 1 Zn at 2.17–2.71 Å", 0.18], [13.5, 3.1, 0.4, "4 O at 2.17–2.18 Å", 0.07, "between the dislocations"]]}, "structures_in_r²SCAN": {"about": "Of the main states. Atoms are given in Å from the guest, with z along the line, and at the core y normal to {1-100}. The crystal's nearest neighbours are 1.97 Å apart. A Löwdin charge depends on its basis, and suits only a comparison of the two places.", "clean_core": {"period_ang": 5.21, "in_5.21_ang_of_line": {"rings_of_3_4_5_or_7_atoms": {}, "atoms_without_their_four_usual_neighbours": {"O bonded to 3 Zn": 1, "Zn bonded to 3 O": 1}}, "shortest_and_longest_bonds_ang": {"Zn–O": [1.86, 2.1]}, "least_and_greatest_bond_angle_deg": [86, 135]}, "at_the_core": {"ang_from_the_core's_middle": 2.1, "side": "away from the extra half-plane (stretched)", "clean_site's_Voronoi_volume_percent_over_the_crystal's": 3.1, "clean_site's_neighbours": {"O": 4}, "electron's_potential_energy_at_the_clean_site_over_the_far_atoms'_eV": -0.17, "nearest_atoms": "5 O at 2.27–2.32 Å", "ang_off_its_site": 0.15, "host_atoms_that_moved_over_0.3_bonds": 0, "Lowdin_charge_e": 1.43, "moment_added_to_the_cell_muB": 0.0, "atoms": ["Cd 0.00 0.00 0.00", "O -1.91 1.10 -0.55", "O 1.92 1.11 -0.55", "O 1.35 -1.75 -0.62", "O 0.01 -0.05 2.31", "O -1.39 -1.76 -0.60", "Zn -0.01 -3.00 0.03", "O 0.01 -0.06 -3.07", "Zn -1.81 1.03 -2.53", "Zn 1.82 1.05 -2.53", "Zn 1.30 -1.76 -2.53", "Zn -1.34 -1.81 -2.51", "Zn -1.75 2.94 0.10", "Zn 1.76 2.95 0.10", "Zn -1.78 1.03 2.77", "Zn 1.79 1.05 2.77", "Zn 1.30 -1.76 2.75"]}, "in_the_perfect_crystal": {"nearest_atoms": "4 O at 2.16–2.18 Å", "ang_off_its_site": 0.01, "host_atoms_that_moved_over_0.3_bonds": 0, "Lowdin_charge_e": 1.44, "moment_added_to_the_cell_muB": 0.0, "relaxation_volume_from_the_cell's_pressure_ang3": 7.5, "atoms": ["Cd 0.00 0.00 0.00", "O 0.00 2.05 -0.68", "O -1.78 -1.03 -0.67", "O 1.78 -1.03 -0.68", "O 0.00 0.00 2.18", "O 0.00 0.00 -3.18", "Zn 0.00 1.90 -2.64", "Zn -1.65 -0.95 -2.64", "Zn 1.65 -0.95 -2.64", "Zn 1.64 -0.95 2.67", "Zn 0.00 1.90 2.67", "Zn -1.64 -0.95 2.67", "Zn -1.64 2.85 0.02", "Zn -3.29 0.00 0.02", "Zn 1.65 -2.85 0.02", "Zn 1.64 2.85 0.02", "Zn 3.29 0.00 0.02", "Zn -1.65 -2.85 0.02"]}}, "run_times": ["r²SCAN relaxation of the host alone in the dipole's cell, with a search for lower electronic states, in our DFT code (680 atoms): 58 s on one H100.", "a search of a defect's sites and shapes, with the learned potential PET-MAD, 2 runs (672 to 680 atoms): 231 to 264 s each on 16 vCPUs (AMD EPYC).", "r²SCAN relaxation of the defect in the dipole's cell, with a search for lower electronic states, in our DFT code, 10 runs (680 atoms): 39 to 122 s each on one H100.", "relaxations with a learned potential, and not DFT, 6 runs (672 to 680 atoms): 3 to 21 s each on one shared H100.", "HSE06 single point of the defect in the dipole's cell, with a search for lower electronic states, in our DFT code, 2 runs (680 atoms): 87 to 88 s each on one H100.", "HSE06 single point of the host alone in the dipole's cell, with a search for lower electronic states, in our DFT code (680 atoms): 89 s on one H100.", "r²SCAN relaxation of carriers that the clean core traps, in the dipole's cell, with a search for lower electronic states, in our DFT code, 9 runs (680 atoms): 41 to 124 s each on one H100.", "dielectric-dependent r²SCAN hybrid single point of the defect in the dipole's cell, with a search for lower electronic states, in our DFT code (680 atoms): 114 s on one H100.", "dielectric-dependent r²SCAN hybrid single point of the host alone in the dipole's cell, with a search for lower electronic states, in our DFT code (680 atoms): 114 s on one H100.", "r²SCAN relaxation of the host alone in the perfect supercell, with a search for lower electronic states, in our DFT code (672 atoms): 620 s on 32 vCPUs (AMD EPYC).", "r²SCAN relaxation of the defect in the perfect supercell, with a search for lower electronic states, in our DFT code, 3 runs (672 atoms): 36 to 48 s each on one H100.", "HSE06 single point of the defect in the perfect supercell, with a search for lower electronic states, in our DFT code (672 atoms): 84 s on one H100.", "HSE06 single point of the host alone in the perfect supercell, with a search for lower electronic states, in our DFT code (672 atoms): 86 s on one H200.", "dielectric-dependent r²SCAN hybrid single point of the defect in the perfect supercell, with a search for lower electronic states, in our DFT code (672 atoms): 111 s on one H100.", "dielectric-dependent r²SCAN hybrid single point of the host alone in the perfect supercell, with a search for lower electronic states, in our DFT code (672 atoms): 106 s on one H200."]}